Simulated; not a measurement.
{"title": "HBr replacing H on (*Si)₃SiH, on Si(111), with one H on each top Si atom", "sort": "exchange of an end group", "process": "chemical etching, by neutral molecules or atoms in a vacuum, with no ions, light or solvent", "equation": "(*Si)₃SiH + HBr(g) → (*Si)₃SiBr + H₂(g)", "notation": "A star marks an atom that is bound to the rest of the solid, a dot a dangling bond, and (g) one molecule or atom in the gas.", "surface": "Si(111), with one H on each top Si atom.", "molecules": ["HBr, hydrogen bromide"], "series": [{"series": "A molecule breaks one of a surface atom's bonds (the proton's relay: none; the surface: Si(111), with one H on each top Si atom; the site: 1; the bond: to H; the atom's end groups: H; the atom's bonds to the solid: 3)", "what_changes": "the etchant", "here": "HBr"}, {"series": "A molecule breaks one of a surface atom's bonds (the etchant: HBr; the proton's relay: none; the atom's end groups: H; the atom's bonds to the solid: 3; the kind of bond: an end group's)", "what_changes": "the surface and its site", "here": "Si(111), with one H on each top Si atom; site 1; (*Si)₃SiH; bond to H"}], "method": {"slab": "The slab was cut from the bulk crystal, with 3 bilayers and an H-capped back. The lowest bilayer and its H are held. For this record DFT relaxed all but the 27 held atoms of the slab's 72 (Si₅₄H₁₈), in a periodic cell of 11.53 by 11.53 Å at 120° (1.15 nm²) that is 25 Å high.", "dft": "Plane-wave PAW DFT, with a cutoff of 510 eV (around which the plane waves fade out), a 2×2 mesh of k-points shifted from Γ by 0.5 and 0.5 of a step, Gaussian smearing of 0.01 eV and a dipole correction. Each gas is one molecule in a box, at the same cutoff. Structures were converged on r²SCAN+rVV10's own forces, to 0.03 eV/Å unless a doubt says otherwise, by our optimiser, in which a learned potential only chooses the next point. Each energy is then a single point with a search for lower electronic states, magnetic ones included. The values in HSE06-D3(BJ), rev-vdW-DF2, RPBE and ωB97M-V are such single points on r²SCAN+rVV10's structures, and not those methods' own minima or saddles. RPBE has no dispersion term, so can put a state that dispersion binds, as it does a large adsorbed molecule, far too high.", "search": "Paths were searched with the potential PET-MAD (PET-MAD-S 1.6, learned from r²SCAN without spin), with D3(BJ) added. From 1 choice of reacting atoms it relaxed 110 poses with the bonds half made, tried to climb from 16 of them to saddles, and drove the bonds from 10 other starts, and found 26 paths, repeats included. 3 of the lowest paths were then tried in DFT. The record gives one that runs downhill from the gas if there is one, and otherwise the lowest, preferring those without side reactions. Each saddle has a negative curvature in DFT, and was followed down on both sides. A lower path, or another reaction altogether, may exist. Any barrier between the gas and the path's start wasn't searched for in DFT. Beside those counts, a second search from 37 new starts, with another learned potential, offered DFT one further path. The lowest product was also sought by a second search, from new starts.", "clusters": "A value “on a cluster” is the slab's in ωB97M-V, plus the named method's less ωB97M-V's on H11BrSi4, which is cut from each structure around the reacting atoms, with H on its 9 cut bonds. A gas is its own cluster. Those runs are the DFT code's, all-electron and scalar-relativistic, with the functionals in x2c-TZVPPall with added diffuse functions, and with no counterpoise correction. CCSD(T) is on restricted Hartree–Fock orbitals, with a frozen core and frozen natural orbitals, in x2c-TZVPPall, and MP2 adds the step to x2c-QZVPPall with diffuse functions, without extrapolating. Whatever the cluster leaves out, such as most of a molecule's binding by dispersion, stays the hybrid's. As a test of the cut, the change from r²SCAN+rVV10 to ωB97M-V in the barrier differs by 0.01 eV between cluster and slab, or 1% of that value.", "zero_point_terms": "They are harmonic, from the vibrations of 7 atoms at and around the reacting bonds, with all the others held.", "warnings": "The optimiser's points go through the program's interface for dynamics, which can warn of a trajectory's energy whenever the search jumps to an unrelated structure. A real change of electronic state at a given structure shows against its single point, and is then listed as a doubt."}, "known_errors": ["Where 17 saddles from the same search were set against experiments, mostly for small molecules on silicon and metals, r²SCAN+rVV10's energy from the gas was off by 0.38 eV on average (70% of their mean size), and too low in 16. Against seven measured activation energies of eliminations from silanes, halodisilanes and germanes in the gas, r²SCAN+rVV10 with zero-point terms was off by 0.18 eV on average (8%), and missed our mark on the changes between like reactions (0.28 eV off, or about 100% of their mean size). On those molecules ωB97M-V (7%) and CCSD(T) (5%) met our marks. The highest step of one atom's removal didn't predict the measured activation energies of eight whole etches of Si and SiO₂, and missed our mark. Three of those, all by halogens or their atoms, had a stage for which no path to a stable product was found, and the other five were off by 0.8 eV on average (about 80%).", "In a random 44 steps with a whole barrier, a harder search from another seed moved that by a mean 0.04 eV (3%), and lowered no highest saddle by over 0.05 eV, but in two it found only a barrier 0.3 or 0.5 eV (5 or 48%) higher. Of eight with a partial or stray path, it lowered one by 1.05 eV (75% of those barriers' mean). Of 11 with no barrier, it gave a saddle in one. ", "Energies are electronic ones, extrapolated to no smearing, with no zero-point, thermal or entropy terms and no spin–orbit coupling. They hold for this slab and coverage, and the slab's size wasn't varied for this case."], "reacting_bonds": {"mechanism_searched": "The reacting Si atom gains Br, and the H atom from which it parts gains H.", "site_and_mechanism": "directly", "bonds_to_form": ["Si46–Br73", "H64–H74"], "bonds_to_break": ["Br73–H74", "Si46–H64"]}, "outcome": "One saddle was found on the path.", "values": [{"quantity": "barrier", "definition": "The energy of the saddle less that of the path's start.", "eV": {"r²SCAN+rVV10": 1.19, "CCSD(T) on a cluster": 1.48, "HSE06-D3(BJ)": 1.24, "rev-vdW-DF2": 1.14, "RPBE": 1.41, "ωB97M-V": 1.4}, "agreement": "The slab's 4 methods with dispersion span 0.26 eV, or 22% of r²SCAN+rVV10's value.", "zero_point_term_to_add_eV": {"r²SCAN+rVV10": -0.02}}, {"quantity": "saddle's energy from the gas", "definition": "The energy of the saddle less that of the reactants apart. It's negative where the saddle lies below the gas's level.", "eV": {"r²SCAN+rVV10": 1.06, "CCSD(T) on a cluster": 1.35, "HSE06-D3(BJ)": 1.04, "rev-vdW-DF2": 0.99, "RPBE": 1.46, "ωB97M-V": 1.28}, "agreement": "The slab's 4 methods with dispersion agree on the sign, and span 0.29 eV, or 27% of r²SCAN+rVV10's value. RPBE, without dispersion, has the same sign as r²SCAN+rVV10.", "zero_point_term_to_add_eV": {"r²SCAN+rVV10": 0.0}}, {"quantity": "reverse barrier", "definition": "The energy of the saddle less that of the path's end.", "eV": {"r²SCAN+rVV10": 2.05, "CCSD(T) on a cluster": 2.32, "HSE06-D3(BJ)": 2.08, "rev-vdW-DF2": 2.0, "RPBE": 2.15, "ωB97M-V": 2.25}, "agreement": "The slab's 4 methods with dispersion span 0.25 eV, or 12% of r²SCAN+rVV10's value.", "zero_point_term_to_add_eV": {"r²SCAN+rVV10": 0.04}}, {"quantity": "largest rise", "definition": "Each method's own largest rise from one state to a later one, between the reactants and the products, among the states that it calculated. In r²SCAN+rVV10 it's from the path's start to the saddle.", "eV": {"r²SCAN+rVV10": 1.19, "CCSD(T) on a cluster": 1.48, "HSE06-D3(BJ)": 1.24, "rev-vdW-DF2": 1.14, "RPBE": 1.46, "ωB97M-V": 1.4}, "agreement": "The slab's 4 methods with dispersion span 0.26 eV, or 22% of r²SCAN+rVV10's value.", "zero_point_term_to_add_eV": {"r²SCAN+rVV10": -0.02}}, {"quantity": "adsorption energy", "definition": "The energy of the path's start less that of the reactants apart. It's negative where the gas binds, before it reacts. Only places near the reacting sites were searched.", "eV": {"r²SCAN+rVV10": -0.12, "CCSD(T) on a cluster": -0.13, "HSE06-D3(BJ)": -0.2, "rev-vdW-DF2": -0.14, "RPBE": 0.05, "ωB97M-V": -0.12}, "agreement": "The slab's 4 methods with dispersion agree on the sign, and span 0.08 eV, or 67% of r²SCAN+rVV10's value. RPBE, without dispersion, has the opposite sign to r²SCAN+rVV10.", "zero_point_term_to_add_eV": {"r²SCAN+rVV10": 0.02}}, {"quantity": "reaction energy", "definition": "The energy of the products apart less that of the reactants apart. It's negative where the step releases energy. The surface after was relaxed from this path's end, and may not be in its lowest form.", "eV": {"r²SCAN+rVV10": -0.96, "CCSD(T) on a cluster": -0.92, "HSE06-D3(BJ)": -0.98, "rev-vdW-DF2": -0.96, "RPBE": -0.69, "ωB97M-V": -0.93}, "agreement": "The slab's 4 methods with dispersion agree on the sign, and span 0.05 eV, or 5% of r²SCAN+rVV10's value. RPBE, without dispersion, has the same sign as r²SCAN+rVV10.", "zero_point_term_to_add_eV": {"r²SCAN+rVV10": -0.07}}, {"quantity": "reaction energy before anything leaves", "definition": "The energy of the path's end less that of the reactants apart.", "eV": {"r²SCAN+rVV10": -0.98, "CCSD(T) on a cluster": -0.97, "HSE06-D3(BJ)": -1.04, "rev-vdW-DF2": -1.0, "RPBE": -0.69, "ωB97M-V": -0.97}, "agreement": "The slab's 4 methods with dispersion agree on the sign, and span 0.07 eV, or 7% of r²SCAN+rVV10's value. RPBE, without dispersion, has the same sign as r²SCAN+rVV10.", "zero_point_term_to_add_eV": {"r²SCAN+rVV10": -0.04}}, {"quantity": "desorption energy of what leaves", "definition": "The energy of the products apart less that of the path's end. It includes the surface's relaxation afterwards, and no barrier to it was searched for.", "eV": {"r²SCAN+rVV10": 0.02, "CCSD(T) on a cluster": 0.04, "HSE06-D3(BJ)": 0.05, "rev-vdW-DF2": 0.04, "RPBE": -0.01, "ωB97M-V": 0.04}, "agreement": "The slab's 4 methods with dispersion agree on the sign, and span 0.03 eV.", "zero_point_term_to_add_eV": {"r²SCAN+rVV10": -0.03}}], "rate_constants": {"about": "log₁₀ of rates in s⁻¹ over one saddle at one site, by harmonic transition-state theory. Each takes its method's energies, and r²SCAN+rVV10's quantum vibrations of the atoms that the zero-point terms cover, with those under 50 cm⁻¹ raised to that. The spread is that of the methods with dispersion. It isn't the whole error, since tunnelling, other paths, anharmonic motion and the other atoms' entropy are left out. None is given where a barrier is too low for the theory, or from a molecule that the method binds by under 3kT. They haven't been checked against measurements, and aren't rates of growth or etching.", "tables": [{"of": "From the gas over the saddle. It's for a free site and an ideal gas at 1 Torr, and holds while adsorbed molecules mostly desorb again. None is given where they would mostly fill the site.", "rates": [{"celsius": 25, "log10_per_second": {"r²SCAN+rVV10": -15.2, "CCSD(T) on a cluster": -20.0, "HSE06-D3(BJ)": -14.8, "rev-vdW-DF2": -14.0, "RPBE": -22.0, "ωB97M-V": -18.8}, "spread_in_decades": 6.0}, {"celsius": 250, "log10_per_second": {"r²SCAN+rVV10": -7.4, "CCSD(T) on a cluster": -10.1, "HSE06-D3(BJ)": -7.1, "rev-vdW-DF2": -6.7, "RPBE": -11.2, "ωB97M-V": -9.4}, "spread_in_decades": 3.4}, {"celsius": 600, "log10_per_second": {"r²SCAN+rVV10": -3.1, "CCSD(T) on a cluster": -4.7, "HSE06-D3(BJ)": -2.9, "rev-vdW-DF2": -2.7, "RPBE": -5.4, "ωB97M-V": -4.3}, "spread_in_decades": 2.0}]}, {"of": "From the path's start over the saddle. The molecule can desorb instead, so this doesn't rank gases by how readily they react.", "rates": [{"celsius": 25, "log10_per_second": {"r²SCAN+rVV10": -7.5, "CCSD(T) on a cluster": -12.5, "HSE06-D3(BJ)": -8.4, "rev-vdW-DF2": -6.6, "RPBE": null, "ωB97M-V": -11.1}, "spread_in_decades": 5.9}, {"celsius": 250, "log10_per_second": {"r²SCAN+rVV10": null, "CCSD(T) on a cluster": null, "HSE06-D3(BJ)": 0.4, "rev-vdW-DF2": null, "RPBE": null, "ωB97M-V": null}}]}]}, "notes": ["A separate search over sites and conformers found no product of this equation alone that lies more than 0.05 eV below this path's."], "states": {"about": "All of these are r²SCAN+rVV10's, unless a key names another method. An atom's number is its place in the cell, and a bonded neighbour is any atom within about 1.3 times the sum of the covalent radii, which at a saddle can be a mere contact. Energies count from the surface before the step, with any arriving gas far away. An imaginary wavenumber is from DFT's curvature along a direction that the optimiser's model gave, so its size is a lower limit. Stiff vibrations are the harmonic ones above 1300 cm⁻¹, of the atoms around the reacting bonds alone. Bader's charges are left out where their basins were doubtful, and on a slab with covalent bonds between like atoms, where their signs can mislead. Löwdin's are on another scale, and are too positive by the electrons that their orbitals miss, as their mean shows. A slab's gap and edges are those of the whole thin slab at its k-points, surface states and underside included, so they aren't the material's own. Those points omit Γ, so they can overstate even the slab's gap, and serve only to compare states. Where a molecule has no bound empty level, its LUMO is a state of its box. The dipole is the whole cell's, and is positive where its positive end is on top.", "in_order": [{"state": "the surface before the step", "is": "a minimum", "lengths_Å": {"Si46–H64": 1.5}, "stiff_vibrations_per_cm": [2146], "bonded_neighbours_Å": {"Si46": "H64 1.50, Si37 2.35, Si45 2.35, Si43 2.35", "H64": "Si46 1.50"}, "loewdin_charges_e": {"Si46": 0.15, "H64": -0.05, "mean of all atoms": 0.04}, "gap_eV": {"r²SCAN+rVV10": 1.42, "HSE06-D3(BJ)": 1.85}, "band_edges_from_the_vacuum_eV": {"r²SCAN+rVV10": {"highest_filled": -5.04, "lowest_empty": -3.62}, "HSE06-D3(BJ)": {"highest_filled": -5.27, "lowest_empty": -3.42}}, "dipole_e_Å": 0.0}, {"state": "the arriving gas", "is": "a molecule of HBr", "lengths_Å": {"Br73–H74": 1.42}, "stiff_vibrations_per_cm": [2637], "bonded_neighbours_Å": {"Br73": "H74 1.42", "H74": "Br73 1.42"}, "loewdin_charges_e": {"Br73": -0.14, "H74": 0.22, "mean of all atoms": 0.04}, "homo_lumo_gap_eV": {"r²SCAN+rVV10": 6.8, "HSE06-D3(BJ)": 7.31}}, {"state": "the path's start", "is": "a minimum", "energy_eV": -0.12, "lengths_Å": {"Si46–Br73": 4.43, "H64–H74": 1.76, "Br73–H74": 1.43, "Si46–H64": 1.5}, "stiff_vibrations_per_cm": [2077, 2479], "bonded_neighbours_Å": {"Si46": "H64 1.50, Si45 2.34, Si37 2.35, Si43 2.35", "H64": "Si46 1.50", "Br73": "H74 1.43", "H74": "Br73 1.43"}, "loewdin_charges_e": {"Si46": 0.16, "H64": -0.08, "Br73": -0.14, "H74": 0.19, "mean of all atoms": 0.04}, "gap_eV": {"r²SCAN+rVV10": 1.42, "HSE06-D3(BJ)": 1.85}, "dipole_e_Å": -0.17}, {"state": "the saddle", "is": "a saddle", "energy_eV": 1.06, "lengths_Å": {"Si46–Br73": 2.88, "H64–H74": 0.87, "Br73–H74": 1.9, "Si46–H64": 1.77}, "angles_deg": {"H74–Br73–Si46": 42, "H64–Si46–Br73": 67, "Br73–H74–H64": 163, "Si46–H64–H74": 88}, "imaginary_wavenumber_per_cm": 653, "stiff_vibrations_per_cm": [2553], "bonded_neighbours_Å": {"Si46": "H64 1.77, Si37 2.34, Si45 2.36, Si43 2.36, Br73 2.88", "H64": "H74 0.87, Si46 1.77", "Br73": "Si46 2.88", "H74": "H64 0.87"}, "loewdin_charges_e": {"Si46": 0.36, "H64": 0.0, "Br73": -0.42, "H74": 0.16, "mean of all atoms": 0.04}, "gap_eV": {"r²SCAN+rVV10": 1.4, "HSE06-D3(BJ)": 1.83}, "dipole_e_Å": -0.33}, {"state": "the path's end", "is": "a minimum", "energy_eV": -0.98, "lengths_Å": {"Si46–Br73": 2.26, "H64–H74": 0.74, "Br73–H74": 4.03, "Si46–H64": 5.55}, "stiff_vibrations_per_cm": [4411], "bonded_neighbours_Å": {"Si46": "Br73 2.26, Si37 2.34, Si45 2.34, Si43 2.35", "H64": "H74 0.74", "Br73": "Si46 2.26", "H74": "H64 0.74"}, "loewdin_charges_e": {"Si46": 0.3, "H64": 0.03, "Br73": -0.2, "H74": 0.04, "mean of all atoms": 0.04}, "gap_eV": {"r²SCAN+rVV10": 1.42, "HSE06-D3(BJ)": 1.84}, "dipole_e_Å": -0.12}, {"state": "the surface after the step", "is": "a minimum", "lengths_Å": {"Si46–Br73": 2.26}, "bonded_neighbours_Å": {"Si46": "Br73 2.26, Si37 2.34, Si45 2.34, Si43 2.35", "Br73": "Si46 2.26"}, "loewdin_charges_e": {"Si46": 0.3, "Br73": -0.2, "mean of all atoms": 0.04}, "gap_eV": {"r²SCAN+rVV10": 1.42, "HSE06-D3(BJ)": 1.84}, "band_edges_from_the_vacuum_eV": {"r²SCAN+rVV10": {"highest_filled": -5.24, "lowest_empty": -3.82}, "HSE06-D3(BJ)": {"highest_filled": -5.48, "lowest_empty": -3.64}}, "dipole_e_Å": -0.12}, {"state": "the leaving gas", "is": "a molecule of H₂", "lengths_Å": {"H64–H74": 0.74}, "stiff_vibrations_per_cm": [4429], "bonded_neighbours_Å": {"H64": "H74 0.74", "H74": "H64 0.74"}, "loewdin_charges_e": {"H64": 0.04, "H74": 0.04, "mean of all atoms": 0.04}, "homo_lumo_gap_eV": {"r²SCAN+rVV10": 10.91, "HSE06-D3(BJ)": 11.48}}]}, "structures": {"about": "Positions in Å of the reacting groups and the atoms that hold them, with the vacuum along +z. The minima and saddles are r²SCAN+rVV10's. The slab is periodic in its plane, so two bonded atoms may be printed a cell apart.", "the path's start": "Si37 5.77 5.55 13.77; Si43 1.92 5.55 13.77; Si45 3.84 2.21 13.76; Si46 3.85 4.43 14.50; H64 3.84 4.40 16.00; Br73 3.84 6.47 18.43; H74 3.84 5.58 17.31", "the saddle": "Si37 5.81 5.58 13.80; Si43 1.92 5.57 13.84; Si45 3.84 2.22 13.70; Si46 3.89 4.45 14.49; H64 4.50 3.52 15.87; Br73 3.64 5.88 16.98; H74 4.29 4.20 16.37", "the path's end": "Si37 5.78 5.55 13.76; Si43 1.91 5.55 13.77; Si45 3.84 2.21 13.76; Si46 3.85 4.44 14.48; H64 7.48 2.16 17.99; Br73 3.86 4.43 16.74; H74 7.15 2.73 18.33"}, "run_times": ["search for the step's paths with the learned potential PET-MAD and D3(BJ) (74 atoms): 755 s on 16 vCPUs (AMD EPYC).", "starts for a second search with the learned potential PET-MAD and D3(BJ) (74 atoms): 253 s on 8 vCPUs (AMD EPYC).", "searches for saddles and their ends with a learned potential, and not DFT (74 atoms): 7 s on one shared H100.", "single points on a second search's paths with the learned potential PET-MAD and D3(BJ) (74 atoms): 33 s on 4 vCPUs (AMD EPYC).", "r²SCAN+rVV10 relaxation, with the learned potential PET-MAD choosing the steps, 6 runs (72 to 74 atoms): 25 to 82 s each on 16 vCPUs (AMD EPYC, Intel Xeon).", "r²SCAN+rVV10 single point, with a search for lower electronic states, 9 runs (72 to 74 atoms): 38 to 112 s each on 16 vCPUs (AMD EPYC, Intel Xeon).", "r²SCAN+rVV10 relaxation of a molecule in the DFT code, with the learned potential PET-MAD choosing the steps, 2 runs (2 atoms): 11 to 14 s each on 8 vCPUs (AMD EPYC).", "r²SCAN+rVV10 single point of a molecule in the DFT code, with a search for lower electronic states, 2 runs (2 atoms): 13 to 17 s each on 8 vCPUs (AMD EPYC).", "r²SCAN+rVV10 search for saddles and their ends in the DFT code, with the learned potential PET-MAD choosing the steps (74 atoms): 751 s on 16 vCPUs (Intel Xeon).", "search for the lowest product with the learned potential PET-MAD and D3(BJ) (74 atoms): 67 s on 16 vCPUs (Intel Xeon).", "first guesses at the step's saddles with the learned potential PET-MAD and D3(BJ) (74 atoms): 156 s on 16 vCPUs (Intel Xeon).", "relaxations with a learned potential, and not DFT (72 atoms): 15 s on one shared H100.", "checks of the proposed structures with the learned potential PET-MAD and D3(BJ) (74 atoms): 14 s on 8 vCPUs (Intel Xeon).", "rev-vdW-DF2 single point of a molecule in the DFT code, with a search for lower electronic states, 2 runs (2 atoms): 9 to 11 s each on 8 vCPUs (AMD EPYC).", "RPBE single point of a molecule in the DFT code, with a search for lower electronic states, 2 runs (2 atoms): 5 to 6 s each on 8 vCPUs (AMD EPYC).", "HSE06-D3(BJ) single point of a molecule in the DFT code, with a search for lower electronic states, 2 runs (2 atoms): 12 to 15 s each on 8 vCPUs (AMD EPYC, Intel Xeon).", "ωB97M-V single point of a molecule in the DFT code, with a search for lower electronic states, 2 runs (2 atoms): 37 to 61 s each on 8 vCPUs (AMD EPYC, Intel Xeon).", "rev-vdW-DF2 single point, with a search for lower electronic states (72 atoms): 28 s on 16 vCPUs (AMD EPYC).", "RPBE single point, with a search for lower electronic states (72 atoms): 20 s on 16 vCPUs (AMD EPYC).", "HSE06-D3(BJ) single point, with a search for lower electronic states (72 atoms): 13 s on one H200.", "ωB97M-V single point, with a search for lower electronic states (72 atoms): 29 s on one H200.", "rev-vdW-DF2 single points on 4 structures in the DFT code, with a search for lower electronic states (74 atoms): 156 s on 16 vCPUs (AMD EPYC).", "RPBE single points on 4 structures in the DFT code, with a search for lower electronic states (74 atoms): 140 s on 16 vCPUs (Intel Xeon).", "HSE06-D3(BJ) single points on 4 structures in the DFT code, with a search for lower electronic states (74 atoms): 52 s on one H200.", "ωB97M-V single points on 4 structures in the DFT code, with a search for lower electronic states (74 atoms): 148 s on one H200.", "r²SCAN+rVV10 force constants by finite differences in the DFT code, 5 runs (72 to 74 atoms): 225 to 378 s each on 16 vCPUs (AMD EPYC, Intel Xeon).", "r²SCAN+rVV10 force constants by finite differences in the DFT code, 2 runs (2 atoms): 19 to 21 s each on 8 vCPUs (AMD EPYC).", "single points of a molecule or a capped cluster in HSE06-D3(BJ), ωB97M-V, r²SCAN+rVV10, in a triple-zeta basis, in the DFT code, 7 runs (2 to 16 atoms): 3 to 10 s each on 8 vCPUs (AMD EPYC).", "CCSD(T) of a molecule or a capped cluster in a triple-zeta basis, with MP2 in a quadruple-zeta one, in the DFT code, 3 runs (2 to 14 atoms): 3 to 50 s each on 8 vCPUs (AMD EPYC).", "CCSD(T) of a molecule or a capped cluster in a triple-zeta basis, with MP2 in a quadruple-zeta one, in the DFT code, 4 runs (14 to 16 atoms): 33 to 57 s each on 16 vCPUs (AMD EPYC, Intel Xeon)."]}